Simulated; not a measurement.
{"material": "NiAl(110) on CeO₂(111) (fluorite structure)", "family": "metal films on ceramics with which they would react", "design": {"metal": "NiAl(110)", "substrate": "CeO2(111)"}, "interface": "NiAl(110) on CeO₂(111) (fluorite structure)", "metal_structure": "caesium chloride", "model": "A clean film on a clean face, at 0 K. It is strained to a common cell with at least six of its atoms to a layer, and never to a smaller one or a multiple of that, even where the two lattices match, so it usually meets the face at many different sites. The work of adhesion is the work to part them, or twice the metal's surface energy if that is less. The contact angle follows from it by the Young–Dupré equation.", "method": "r²SCAN+rVV10 with PAW at 450 eV, in the DFT code. The learned potential PET-MAD searched for the face's reconstruction and the film's placing, and DFT relaxed the lowest that it found, with the ceramic's lower half held and the film's outer layers rigid. There is no dipole correction. Each material's crystal and surface energy, and an insulator's band edges, were calculated once beforehand, and aren't among this design's timed runs.", "check_against_measurements": {"summary": "This method failed its check. On 45 pairs that would react, changes in the work of adhesion were 1.3 J/m² from those of liquid drops, mostly read at second hand, where 0.45 was allowed and predicting none gives 0.94. Under half of the large changes had the right sign. The drops' works were divided by 0.78, for temperature. A real drop lies on the products of its reaction, while this film lies on the unreacted crystal. The angle was not scored, and the height and any barrier are unchecked.", "properties": {}}, "warnings": ["A barrier below about 1 eV may be no barrier at all, since r²SCAN's Fermi level stops near its own conduction edge, which lies up to 0.8 eV below HSE06's.", "There is no Hubbard U, and no spin unless the metal is a magnet, so electrons that pass to the oxide's cations are poorly described.", "The film is perfectly ordered, and none of its elements is let gather at a face. Its contact angle is only formal."], "work_of_adhesion_J_per_m2": 1.37, "work_to_part_J_per_m2": 1.37, "work_to_part_before_sides_relax_J_per_m2": 2.86, "work_to_part_by_PET_MAD_J_per_m2": 1.21, "given_back_as_sides_relax_J_per_m2": {"film": 0.26, "ceramic": 1.24}, "contact_angle_degrees": 108, "metal_surface_energy_J_per_m2": 2.0, "ceramic_surface_energy_mean_of_both_faces_J_per_m2": 1.06, "first_layer_above_highest_ceramic_atom_angstrom": 1.39, "first_layer_to_nearest_ceramic_atom": {"Al–O": {"least_angstrom": 1.81, "mean_angstrom": 1.98, "film_atoms": 9, "film_atoms_near_the_least": 8, "near_means_within_angstrom": 0.35}, "Al–Ce": {"least_angstrom": 3.16, "mean_angstrom": 3.26, "film_atoms": 9, "film_atoms_near_the_least": 9, "near_means_within_angstrom": 0.35}, "Ni–O": {"least_angstrom": 1.91, "mean_angstrom": 2.45, "film_atoms": 9, "film_atoms_near_the_least": 5, "near_means_within_angstrom": 0.35}, "Ni–Ce": {"least_angstrom": 3.23, "mean_angstrom": 3.41, "film_atoms": 9, "film_atoms_near_the_least": 7, "near_means_within_angstrom": 0.35}}, "in_the_top_angstrom_of_a_cell_of_the_bare_face": "1 O and 1 Ce", "area_angstrom2": 101.8, "film_principal_strains": [0.0328, -0.0513], "angle_as_laid_between_film_shortest_in_plane_bond_and_face_shortest_repeat_degrees": 0.0, "k_mesh": [4, 2, 1], "electron_barrier_with_HSE06_edges_eV": 0.74, "ceramic_HSE06_gap_on_its_mesh_eV": 3.7, "barrier_range_over_the_middle_atoms_eV": 0.69, "barrier_definition": "The bulk's HSE06 conduction edge, lined up on the electrostatic potential at the slab's middle atoms, less the slab's r²SCAN+rVV10 Fermi level. The range is the span of those atoms' line-ups. That span is between single sites of a thin, relaxed slab, and isn't the mean's error. In 173 test designs the innermost atoms alone moved the mean by at most about 0.25 eV.", "bulk_HSE06_and_r2SCAN_edges_seconds_on_16_CPUs": 5, "crystals": ["NiAl is indexed in Pm-3m, with a = 2.857 Å, as DFT relaxed it. It started from the Crystallography Open Database's entry 9008802, which PET-MAD relaxed first."], "structure_relaxed_by_PET_MAD": {"cell_angstrom": [[5.75, 3.32, 0.0], [-7.666, 13.279, 0.0], [0.0, 0.0, 27.1]], "elements": ["O", "O", "O", "O", "O", "O", "O", "O", "Ce", "Ce", "Ce", "Ce", "Ce", "Ce", "Ce", "Ce", "O", "O", "O", "O", "O", "O", "O", "O", "O", "O", "O", "O", "O", "O", "O", "O", "Ce", "Ce", "Ce", "Ce", "Ce", "Ce", "Ce", "Ce", "O", "O", "O", "O", "O", "O", "O", "O", "O", "O", "O", "O", "O", "O", "O", "O", "Ce", "Ce", "Ce", "Ce", "Ce", "Ce", "Ce", "Ce", "O", "O", "O", "O", "O", "O", "O", "O", "Al", "Al", "Al", "Al", "Al", "Al", "Al", "Al", "Al", "Ni", "Ni", "Ni", "Ni", "Ni", "Ni", "Ni", "Ni", "Ni", "Al", "Al", "Al", "Al", "Al", "Al", "Al", "Al", "Al", "Ni", "Ni", "Ni", "Ni", "Ni", "Ni", "Ni", "Ni", "Ni", "Al", "Al", "Al", "Al", "Al", "Al", "Al", "Al", "Al", "Ni", "Ni", "Ni", "Ni", "Ni", "Ni", "Ni", "Ni", "Ni", "Al", "Al", "Al", "Al", "Al", "Al", "Al", "Al", "Al", "Ni", "Ni", "Ni", "Ni", "Ni", "Ni", "Ni", "Ni", "Ni"], "positions_angstrom": [[-1.918, 12.172, 5.5], [-5.751, 12.172, 5.5], [-0.001, 8.852, 5.5], [-3.835, 8.852, 5.5], [1.915, 5.532, 5.5], [-1.918, 5.532, 5.5], [3.832, 2.213, 5.5], [-0.001, 2.213, 5.5], [-3.835, 11.066, 6.263], [-1.918, 14.385, 6.263], [-1.918, 7.746, 6.263], [-0.002, 11.066, 6.263], [-0.002, 4.426, 6.263], [1.915, 7.746, 6.263], [1.915, 1.107, 6.263], [3.832, 4.426, 6.263], [-0.001, 13.278, 7.05], [-3.834, 13.278, 7.05], [1.915, 9.959, 7.05], [-1.918, 9.959, 7.05], [3.832, 6.639, 7.05], [-0.001, 6.639, 7.05], [5.749, 3.319, 7.05], [1.915, 3.319, 7.05], [-3.834, 11.065, 8.576], [-1.918, 14.385, 8.576], [-1.918, 7.745, 8.576], [-0.001, 11.065, 8.576], [-0.001, 4.426, 8.576], [1.915, 7.745, 8.576], [1.915, 1.106, 8.576], [3.832, 4.426, 8.576], [-5.75, 9.959, 9.373], [-3.833, 13.279, 9.373], [-3.833, 6.639, 9.373], [-1.917, 9.959, 9.373], [-1.917, 3.32, 9.373], [-0.0, 6.639, 9.373], [0.0, 0.0, 9.373], [1.917, 3.32, 9.373], [-1.892, 12.197, 10.245], [-5.749, 12.172, 10.274], [-0.052, 8.865, 10.195], [-3.796, 8.845, 10.239], [1.915, 5.523, 10.241], [-1.908, 5.496, 10.248], [3.81, 2.176, 10.282], [0.026, 2.272, 10.307], [0.052, 13.18, 11.89], [-3.726, 13.213, 11.916], [1.856, 9.903, 11.759], [-1.922, 10.051, 11.891], [3.737, 6.577, 12.021], [0.021, 6.675, 11.774], [5.676, 3.373, 11.855], [1.968, 3.417, 12.011], [-1.876, 12.205, 12.568], [-5.711, 12.165, 12.495], [-0.091, 8.854, 12.478], [-3.795, 8.782, 12.494], [1.812, 5.581, 12.596], [-1.981, 5.567, 12.487], [3.9, 2.179, 12.566], [0.056, 2.261, 12.595], [-3.782, 10.873, 13.876], [-1.752, 14.479, 13.471], [-1.945, 7.684, 13.321], [0.371, 10.748, 13.886], [-0.155, 4.672, 13.498], [1.487, 7.883, 13.908], [1.92, 1.04, 13.331], [3.967, 4.35, 14.117], [0.432, 7.733, 15.445], [1.4, 10.473, 15.387], [-2.263, 12.293, 15.713], [2.458, 13.154, 15.389], [-1.282, 14.75, 15.247], [-4.765, 16.714, 15.462], [-0.063, 17.473, 15.15], [-3.673, 19.13, 15.426], [5.175, 8.382, 15.259], [1.66, 5.57, 15.819], [2.807, 8.085, 15.477], [-0.947, 10.058, 15.602], [3.758, 10.879, 15.294], [0.076, 12.669, 15.692], [-3.566, 14.45, 15.752], [1.098, 15.236, 15.491], [-2.36, 16.988, 15.628], [-1.316, 19.538, 15.705], [2.157, 6.957, 17.597], [3.234, 9.507, 17.41], [-0.406, 11.321, 17.584], [4.293, 12.034, 17.483], [0.648, 13.936, 17.542], [-2.963, 15.769, 17.592], [1.7, 16.452, 17.596], [-1.902, 18.305, 17.585], [-0.836, 20.883, 17.629], [5.565, 9.827, 17.487], [0.892, 9.138, 17.443], [2.994, 14.228, 17.569], [1.939, 11.706, 17.454], [-1.697, 13.602, 17.601], [0.441, 18.679, 17.566], [-0.619, 16.134, 17.373], [-4.233, 17.961, 17.566], [4.49, 7.287, 17.466], [0.333, 7.825, 19.58], [1.398, 10.407, 19.58], [-2.223, 12.251, 19.58], [2.462, 12.989, 19.58], [-1.158, 14.833, 19.58], [-4.778, 16.678, 19.58], [-0.093, 17.415, 19.58], [-3.713, 19.26, 19.58], [5.018, 8.563, 19.58], [1.611, 5.612, 19.58], [2.675, 8.194, 19.58], [-0.945, 10.038, 19.58], [3.74, 10.776, 19.58], [0.12, 12.62, 19.58], [-3.5, 14.464, 19.58], [1.185, 15.202, 19.58], [-2.436, 17.046, 19.58], [-1.371, 19.628, 19.58], [2.143, 6.903, 21.6], [3.208, 9.485, 21.6], [-0.412, 11.329, 21.6], [4.273, 12.067, 21.6], [0.652, 13.911, 21.6], [-2.968, 15.755, 21.6], [1.717, 16.493, 21.6], [-1.903, 18.337, 21.6], [-0.838, 20.919, 21.6], [5.55, 9.854, 21.6], [0.865, 9.116, 21.6], [2.995, 14.28, 21.6], [1.93, 11.698, 21.6], [-1.69, 13.542, 21.6], [0.439, 18.706, 21.6], [-0.625, 16.124, 21.6], [-4.246, 17.969, 21.6], [4.486, 7.272, 21.6]]}, "structure_relaxed_by_DFT": {"cell_angstrom": [[5.75, 3.32, 0.0], [-7.666, 13.279, 0.0], [0.0, 0.0, 27.1]], "elements": ["O", "O", "O", "O", "O", "O", "O", "O", "Ce", "Ce", "Ce", "Ce", "Ce", "Ce", "Ce", "Ce", "O", "O", "O", "O", "O", "O", "O", "O", "O", "O", "O", "O", "O", "O", "O", "O", "Ce", "Ce", "Ce", "Ce", "Ce", "Ce", "Ce", "Ce", "O", "O", "O", "O", "O", "O", "O", "O", "O", "O", "O", "O", "O", "O", "O", "O", "Ce", "Ce", "Ce", "Ce", "Ce", "Ce", "Ce", "Ce", "O", "O", "O", "O", "O", "O", "O", "O", "Al", "Al", "Al", "Al", "Al", "Al", "Al", "Al", "Al", "Ni", "Ni", "Ni", "Ni", "Ni", "Ni", "Ni", "Ni", "Ni", "Al", "Al", "Al", "Al", "Al", "Al", "Al", "Al", "Al", "Ni", "Ni", "Ni", "Ni", "Ni", "Ni", "Ni", "Ni", "Ni", "Al", "Al", "Al", "Al", "Al", "Al", "Al", "Al", "Al", "Ni", "Ni", "Ni", "Ni", "Ni", "Ni", "Ni", "Ni", "Ni", "Al", "Al", "Al", "Al", "Al", "Al", "Al", "Al", "Al", "Ni", "Ni", "Ni", "Ni", "Ni", "Ni", "Ni", "Ni", "Ni"], "positions_angstrom": [[-1.918, 12.172, 5.5], [-5.751, 12.172, 5.5], [-0.001, 8.852, 5.5], [-3.835, 8.852, 5.5], [1.915, 5.532, 5.5], [-1.918, 5.532, 5.5], [3.832, 2.213, 5.5], [-0.001, 2.213, 5.5], [-3.835, 11.066, 6.263], [-1.918, 14.385, 6.263], [-1.918, 7.746, 6.263], [-0.002, 11.066, 6.263], [-0.002, 4.426, 6.263], [1.915, 7.746, 6.263], [1.915, 1.107, 6.263], [3.832, 4.426, 6.263], [-0.001, 13.278, 7.05], [-3.834, 13.278, 7.05], [1.915, 9.959, 7.05], [-1.918, 9.959, 7.05], [3.832, 6.639, 7.05], [-0.001, 6.639, 7.05], [5.749, 3.319, 7.05], [1.915, 3.319, 7.05], [-3.834, 11.065, 8.576], [-1.918, 14.385, 8.576], [-1.918, 7.745, 8.576], [-0.001, 11.065, 8.576], [-0.001, 4.426, 8.576], [1.915, 7.745, 8.576], [1.915, 1.106, 8.576], [3.832, 4.426, 8.576], [-5.75, 9.959, 9.373], [-3.833, 13.279, 9.373], [-3.833, 6.639, 9.373], [-1.917, 9.959, 9.373], [-1.917, 3.32, 9.373], [0.0, 6.639, 9.373], [0.0, 0.0, 9.373], [1.917, 3.32, 9.373], [-1.894, 12.194, 10.252], [-5.747, 12.169, 10.241], [-0.046, 8.859, 10.19], [-3.804, 8.848, 10.224], [1.915, 5.519, 10.251], [-1.914, 5.504, 10.226], [3.809, 2.177, 10.274], [0.017, 2.27, 10.291], [0.059, 13.196, 11.87], [-3.743, 13.21, 11.898], [1.855, 9.906, 11.742], [-1.918, 10.032, 11.86], [3.742, 6.599, 11.979], [0.022, 6.671, 11.766], [5.691, 3.366, 11.824], [1.967, 3.395, 11.988], [-1.868, 12.199, 12.539], [-5.716, 12.173, 12.453], [-0.084, 8.843, 12.456], [-3.792, 8.783, 12.463], [1.818, 5.567, 12.564], [-1.975, 5.56, 12.456], [3.895, 2.171, 12.539], [0.051, 2.25, 12.551], [-3.746, 10.846, 13.876], [-1.742, 14.478, 13.459], [-1.951, 7.68, 13.31], [0.363, 10.738, 13.88], [-0.154, 4.647, 13.464], [1.514, 7.906, 13.907], [1.92, 1.033, 13.341], [3.928, 4.391, 14.093], [0.452, 7.708, 15.443], [1.407, 10.483, 15.373], [-2.264, 12.31, 15.71], [2.466, 13.157, 15.396], [-1.278, 14.751, 15.226], [-4.759, 16.708, 15.458], [-0.048, 17.462, 15.146], [-3.662, 19.116, 15.416], [5.217, 8.325, 15.224], [1.671, 5.557, 15.828], [2.83, 8.067, 15.458], [-0.921, 10.085, 15.582], [3.758, 10.929, 15.223], [0.074, 12.662, 15.692], [-3.552, 14.488, 15.759], [1.099, 15.23, 15.49], [-2.36, 16.993, 15.622], [-1.308, 19.5, 15.721], [2.162, 6.966, 17.586], [3.243, 9.514, 17.383], [-0.399, 11.317, 17.582], [4.302, 12.034, 17.46], [0.649, 13.939, 17.541], [-2.961, 15.78, 17.592], [1.694, 16.454, 17.583], [-1.907, 18.299, 17.589], [-0.841, 20.875, 17.621], [5.572, 9.811, 17.475], [0.904, 9.142, 17.405], [2.998, 14.224, 17.552], [1.944, 11.714, 17.419], [-1.702, 13.616, 17.593], [0.438, 18.674, 17.56], [-0.62, 16.134, 17.32], [-4.243, 17.972, 17.56], [4.494, 7.292, 17.434], [0.328, 7.828, 19.562], [1.393, 10.41, 19.562], [-2.228, 12.254, 19.562], [2.458, 12.991, 19.562], [-1.163, 14.836, 19.562], [-4.783, 16.68, 19.562], [-0.098, 17.418, 19.562], [-3.718, 19.262, 19.562], [5.013, 8.565, 19.562], [1.606, 5.614, 19.562], [2.67, 8.196, 19.562], [-0.95, 10.041, 19.562], [3.735, 10.778, 19.562], [0.115, 12.623, 19.562], [-3.505, 14.467, 19.562], [1.18, 15.204, 19.562], [-2.44, 17.049, 19.562], [-1.376, 19.631, 19.562], [2.138, 6.905, 21.583], [3.203, 9.487, 21.583], [-0.417, 11.332, 21.583], [4.268, 12.069, 21.583], [0.647, 13.914, 21.583], [-2.973, 15.758, 21.583], [1.712, 16.496, 21.583], [-1.908, 18.34, 21.583], [-0.843, 20.922, 21.583], [5.545, 9.856, 21.583], [0.86, 9.118, 21.583], [2.99, 14.282, 21.583], [1.925, 11.7, 21.583], [-1.695, 13.545, 21.583], [0.434, 18.709, 21.583], [-0.63, 16.127, 21.583], [-4.251, 17.971, 21.583], [4.481, 7.274, 21.583]]}, "notes_on_the_results": {"warnings": ["The ceramic's top, from which the height is taken, is at its highest O, and 0.85 Å above the bare face's. Of the atoms in its outer 1 Å, 6 of 8 O have risen by 0.22 to 0.85 Å. The rest have kept their heights within 0.1 Å.", "By PET-MAD's energies of known phases, these two would react, by 0.06 eV an atom. This is their contact before any new phase has grown."]}, "run_times": ["search of a film's placings with PET-MAD (144 atoms): 90 s on 16 vCPUs (Intel Xeon).", "r²SCAN+rVV10 relaxation of a slab, 4 runs (72 to 144 atoms): 300 to 5,142 s each on 16 vCPUs (Intel Xeon).", "r²SCAN+rVV10 relaxation of a slab, 2 runs (72 atoms): 87 to 341 s each on 16 vCPUs (Intel Xeon).", "r²SCAN+rVV10 levels of a slab (144 atoms): 2,475 s on 16 vCPUs (Intel Xeon)."]}